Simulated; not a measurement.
{"formula": "PbSc2Se4", "space_group": "Pnma", "property": "Bader charges", "method": {"name": "r²SCAN+rVV10, with Bader's analysis of the density", "program": "our DFT code", "known_error": "In our tests on over 100 crystals, our DFT code's and VASP's mean charges of an element differed by 0.01 e in the median, and by about 0.3 e at most, in perchlorates, where our DFT code's match a calculation with all the electrons."}, "notes": ["A Bader charge is not an oxidation state: in a salt it's usually smaller, and in an alloy it also counts how the atoms share the space.", "Our own script averages the atoms' charges, and gives any maximum of the density on a bond between two like atoms of a non-metal or metalloid to those atoms.", "The values leave out spin–orbit coupling.", "The remaining notes are on the crystal's structure and ground state.", "Without spin–orbit coupling, the gap in r²SCAN+rVV10 of a compound of Pb, Bi or Po can be far wider than the real one, as it is in PbTe and Bi₂Te₃.", "With spin–orbit coupling a gap in r²SCAN+rVV10 is usually too narrow, so it needn't be nearer the real one than the gap without."], "caution": "The crystal's structure or ground state is in some doubt; see the notes after the results.", "values": {"mean_charges_e": {"Pb": 1.04, "Sc": 1.81, "Se": -1.16}, "mean_basin_volumes_Å3": {"Pb": 24.1, "Sc": 10.8, "Se": 31.2}}, "structure": {"cell": {"a": 12.262, "b": 3.907, "c": 14.242}, "sites": [["Pb", "4c", 0.2458, 0.25, 0.1767], ["Sc", "4c", 0.0543, 0.25, 0.388], ["Sc", "4c", 0.0838, 0.25, 0.9072], ["Se", "4c", 0.0914, 0.25, 0.5721], ["Se", "4c", 0.2979, 0.25, 0.843], ["Se", "4c", 0.3766, 0.25, 0.5329], ["Se", "4c", 0.4642, 0.25, 0.2846]], "relaxed_in": "r²SCAN+rVV10", "starting_structure": "a calculated one from the Materials Project"}, "ground_state": {"method": "r²SCAN+rVV10", "program": "our DFT code", "energy_above_hull_meV_per_atom": 5, "magnetic_order": "none"}, "notes_on_the_results": {"notes": ["The remaining notes are on the crystal's structure and ground state.", "The ground state's band edges weren't searched for again with spin–orbit coupling, so its gap with that may be too wide."]}, "run_times": {"this_property": ["Our DFT code, r²SCAN+rVV10 single point with Bader charges (28 atoms, 56 k-points): 35 s on 16 vCPUs (AMD EPYC)."]}}